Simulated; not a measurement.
{"formula": "Bi2ZnZrO6", "space_group": "R3", "property": "point defect", "of": {"defect": "O vacancy", "site": ["O", "9b", 0.0974, 0.7345, 0.2766]}, "method": {"name": "DD-RSH-CAM supercell at one k-point, with the atoms held where r²SCAN left them after a search in PBEsol, and corrected for its size", "program": "VASP 6.6.1, with our DFT code for the band gap and the permittivities, and pydefect 0.10.1 for the correction", "known_error": "Seven anion vacancies' levels were 0.2 eV from measured ones on average."}, "notes": ["Only the nearest neighbours are listed, so longer bonds may be left out.", "The remaining notes are on the crystal's structure and ground state.", "With spin–orbit coupling a gap in r²SCAN is usually too narrow, so it needn't be nearer the real one than the gap without."], "caution": "Some of these results are doubtful; see the notes after them.", "structure": {"cell": {"a": 5.761, "c": 14.417}, "sites": [["Bi", "3a", 0, 0, 0], ["Bi", "3a", 0, 0, 0.4999], ["Zn", "3a", 0, 0, 0.2215], ["Zr", "3a", 0, 0, 0.7154], ["O", "9b", 0.0991, 0.3549, 0.7763], ["O", "9b", 0.0974, 0.7345, 0.2766]], "relaxed_in": "r²SCAN", "starting_structure": "a calculated one from the Alexandria database"}, "values": {"host_band_gap_eV": 4.85, "stable_charges": [2, 0, -2], "further_charges_may_be_stable": true, "transition_levels": [{"charges": "+2/0", "above_valence_band_eV": 3.14, "below_conduction_band_eV": 1.71}, {"charges": "0/-2", "above_valence_band_eV": 3.61, "below_conduction_band_eV": 1.24}]}, "ground_state": {"method": "r²SCAN", "program": "our DFT code", "energy_above_hull_meV_per_atom": 74, "magnetic_order": "none"}, "notes_on_the_results": {"notes": ["Charges from +2 to −4 were calculated, in a supercell of 60 atoms whose images lie 10.0 Å apart. There, at one mean-value k-point, away from Γ, VASP relaxed 18 defect structures with PBEsol, and then, with r²SCAN, the best at each charge that the defect held. A relaxation stops, often at its first step in the second functional, once it is predicted to gain under 4 meV more in the first or 8 meV in the second, and that gain is counted. One that runs out of steps may have up to 50 meV left. The size correction (after Kumagai and Oba) uses a static permittivity of 26 to 39 by axis. Of two sites it is on the one that is lowest at a charge of +2, by 0.38 eV in PBEsol. Its other charges were started only there, and on another site its levels may differ.", "VASP then ran DD-RSH-CAM on seven of the defect's structures and on the perfect cell, with the atoms held. Those are the states that were stable in r²SCAN or might become so, and the hybrid hasn't tested any other charge. The valence-band top is the perfect cell's highest level, moved by r²SCAN's step from its k-point to the true top, and the gap of 4.8 eV is DD-RSH-CAM's by our DFT code. These values leave out spin–orbit coupling, which narrows the ground state's gap by 0.44 eV. DD-RSH-CAM's share of exact exchange falls from 100% at short range to 18% at long range, which is the inverse of the crystal's electronic permittivity, and is half way between at 0.3 Å. Where a band edge is made of d levels whose shell isn't full, DD-RSH-CAM's gap can be far too wide: by 1 to 3 eV in the monoxides from MnO to NiO (Liu et al., 2020, J. Phys.: Condens. Matter 32, 015502). In our tests it is 0.7 eV too wide in TiO₂, whose shell is empty, and in LiCoO₂, whose cobalt has no moment, it is 6.5 eV where HSE06 gives 4.2.", "The study in r²SCAN has these doubts. A charge more negative than −2 would be unusual for this defect, and isn't counted. Whether a charge more negative than 0 is stable isn't known, since that turns on an energy that this method can't give. The hybrid ran only on its structures, so a level beside a charge of −4 isn't settled here either.", "As the Fermi level rises through the gap, the defect's charge seems to go from +2 to 0, then −2, then −4. (+2/0) lies 3.14 eV above the valence-band top and 1.71 eV below the conduction-band bottom. It takes more than one electron at once (negative U), and there the charge +1 lies 0.31 eV higher. (0/−2) lies 3.61 eV above the valence-band top and 1.24 eV below the conduction-band bottom. It takes more than one electron at once (negative U), and there the charge −1 lies 0.39 eV higher. (−2/−4) isn't settled, and came out 3.63 eV above the valence-band top and 1.22 eV below the conduction-band bottom. It takes more than one electron at once (negative U), and there the charge −3 lies 0.19 eV higher.", "Counting from the valence-band top, the study from r²SCAN's energies, in HSE06's gap of 4.3 eV, has (+2/0) at 2.72 eV; (0/−4) at 3.18 eV. That puts (+2/0) 1.54 eV and (0/−4) 1.08 eV below HSE06's conduction-band bottom. Not all of that study's levels are settled.", "At a charge of +2, its nearest Zn (at first 2.04 Å away) moves about 0.3 Å outwards, its nearest Zr (at first 2.20 Å away) moves about 0.2 Å outwards, and its nearest Bi (at first 2.25 Å away) moves about 0.25 Å outwards. At a charge of 0, its nearest Zn (at first 2.04 Å away) moves about 0.25 Å outwards, its nearest Zr (at first 2.20 Å away) moves about 0.15 Å outwards, and its nearest Bi (at first 2.25 Å away) moves about 0.35 Å inwards. At a charge of −2, one Bi atom nearby moves 1.2 Å towards the site, and then has 1 O at 2.30 Å and 1 Zn at 2.77 Å. At a charge of −4, one Bi atom nearby moves 1.4 Å towards the site, and then has 1 Zn at 2.64 Å, 1 Bi at 2.87 Å and 3 Zr at 3.04 to 3.58 Å.", "At a charge of −4, DD-RSH-CAM leaves a force of 0.8 eV/Å, net of any in the perfect cell, on an atom, so that state might gain up to some tenths of an eV by relaxing.", "At a charge of −4 the defect has more electrons than its kind usually holds. The extra electrons may be trapped on the host's atoms beside it, and no run shows whether they would be lower if trapped far away.", "The remaining notes are on the crystal's structure and ground state.", "Without spin–orbit coupling, a wide gap in r²SCAN of an oxide of Bi is typically within about 10% of the measured edge of absorption."]}, "run_times": {"this_property": ["Our DFT code, r²SCAN DFPT permittivity and Born charges with their ground state (10 atoms, 4×4×4 k-mesh, further k-points of its own for the field's response): 7 s on 16 vCPUs (AMD EPYC).", "Our DFT code, RPA@r²SCAN dielectric matrix at one q-point with its ground state (10 atoms, 4 k-points, 1,240 empty bands, 150 eV screening cutoff): 9 s on 16 vCPUs (AMD EPYC).", "Our DFT code, DD-RSH-CAM single point (10 atoms, 50 k-points): 24 s on 16 vCPUs (AMD EPYC).", "Our DFT code, DD-RSH-CAM's screened stand-in single point with band energies (10 atoms, 50 k-points, bands at 2 k-points): 58 s on 16 vCPUs (Intel Xeon).", "Our DFT code, r²SCAN single point (10 atoms, 4×4×4 k-mesh): 6 s on 4 vCPUs (AMD EPYC).", "Our DFT code, HSE06 single point with band energies (10 atoms, 50 k-points, bands at 2 k-points): 28 s on 16 vCPUs (Intel Xeon).", "Our DFT code, r²SCAN single point with band energies (10 atoms, 5×5×5 k-mesh, bands at 4 k-points): 9 s on 4 vCPUs (AMD EPYC).", "Our DFT code, r²SCAN DFPT Γ-point phonons, permittivity and Born charges with their ground state (10 atoms, 4×4×4 k-mesh, further k-points of its own for the field's response): 21 s on 16 vCPUs (AMD EPYC).", "pydefect, finite-size charge corrections, 27 runs: 2 to 3 s each on 4 vCPUs, summing to 62 s.", "Its runs, timed or not, include those on the perfect crystal, and the semilocal search for the defect's structures."]}}